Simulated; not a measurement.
{"material": "amorphous Al₅₇Si₂₀B₁₆Sr₇ oxide", "family": "silicate glasses and oxynitrides", "design": {"base": "Al", "second": "B", "second_percent": 16, "third": "Si", "third_percent": 20, "fourth": "Sr", "fourth_percent": 7, "nitrogen": 0}, "nominal_atomic_percent": {"Al": 22.22, "B": 6.24, "O": 61.01, "Si": 7.8, "Sr": 2.73}, "method": "One cell of this glass, which learned potentials quenched from the melt and DFT then relaxed. One cell's values scatter about the glass's. Springs kept the hot anions from pairing. So fast a quench leaves more disorder than a real glass has, and the composition may really crystallise or unmix. VASP then calculated the cells in r²SCAN+rVV10 at one k-point, without spin. A learned potential proposes how the ions follow a strain or a field, and directions in which it slides are pinned. That can leave one cell's modulus a fifth too high. The moduli are Voigt's averages, an upper bound. Neighbours are counted within 1.32 times the cation's usual distance to its three nearest anions, and their means are over the cations. The mean bond length averages each kind of bond's median. The formation energy is from the elements' crystals and molecules, with no correction. The electrons' responses are plain r²SCAN's. The spectrum is of independent electrons on a finer mesh, with the empty bands raised by HSE06's shift. Tauc's line is fitted where α is 30,000 to 200,000 per cm, and no gap is given where it ends well below the cells' lowest transitions. The index is at 633 nm, from ε∞ in a finite field, with that spectrum's dispersion.", "check_against_measurements": {"summary": "Against measurements on dense films and bulk glasses of oxides and oxynitrides, this method's mean error, and its root-mean-square error in a change, were: density 1% low and 5% (45 cases); Young's modulus 18% low and 21% (29 cases); index 1% high and 3% (34 cases); dielectric constant κ 3% low and 37% (76 cases); Tauc gap 13% low and 23% (31 cases, and 1 with no value). Over amorphous materials of all sorts, they were 1% high and 2% for 50 bond lengths, and 1% high and 13% for 53 coordination numbers. No formation energy or thermal conductivity was compared.", "properties": {"density": {"bar": "met", "least_change_taken_as_resolved": "12%"}, "Young's modulus": {"bar": "missed, with an error in a change of 21% (23% among films), against a bar of 11% and 64% for predicting no change", "least_change_taken_as_resolved": "26%"}, "refractive index": {"bar": "missed, with an error in a change of 4.1% among films, against a bar of 3.5% and 19% for predicting no change", "least_change_taken_as_resolved": "7%"}, "dielectric constant κ": {"bar": "missed, with an error in a change of 37% (45% among films), against a bar of 15% and 90% for predicting no change", "least_change_taken_as_resolved": "45%"}, "Tauc gap": {"bar": "missed, with an error in a change of 23%, against a bar of 9% and 39% for predicting no change", "least_change_taken_as_resolved": "26%"}, "mean bond length": {"bar": "missed, with an error in a change of 2.7% among films, against a bar of 2% and 22% for predicting no change", "least_change_taken_as_resolved": "4%"}, "mean coordination number": {"bar": "missed, with an error in a change of 13% (15% among films), against a bar of 10% and 69% for predicting no change", "least_change_taken_as_resolved": "17%"}}}, "atoms_in_the_cell": {"Al": 22, "B": 6, "O": 61, "Si": 8, "Sr": 3}, "density_g_per_cm3": 2.759, "youngs_modulus_gpa": 85.035, "mean_coordination": 4.205, "mean_bond_length_angstrom": 1.815, "formation_energy_ev_per_atom": -3.062, "bulk_modulus_gpa": 66.258, "shear_modulus_gpa": 33.059, "failures": [], "structure_from_the_learned_potential": {"cubic_cell_side_angstrom": 10.898, "positions_angstrom": {"Al": [[6.703, 1.939, 6.658], [4.434, 1.955, 5.772], [6.106, 7.073, 9.932], [10.135, 6.048, 6.553], [3.189, 2.962, 3.023], [9.346, 3.538, 5.977], [2.174, 5.814, 1.622], [8.512, 6.13, 3.884], [8.325, 8.72, 0.463], [0.507, 4.784, 10.601], [4.893, 1.666, 0.75], [1.576, 10.341, 3.861], [8.755, 1.403, 8.049], [10.052, 7.214, 9.388], [4.557, 8.939, 3.508], [3.552, 9.863, 6.192], [4.701, 5.57, 2.611], [2.282, 6.638, 9.016], [0.442, 9.823, 10.534], [8.357, 5.502, 0.556], [9.755, 9.212, 3.494], [1.5, 2.212, 5.517]], "B": [[10.001, 2.863, 3.902], [0.609, 3.299, 2.177], [10.835, 0.137, 6.36], [10.094, 0.365, 1.676], [7.476, 9.428, 3.36], [4.294, 7.925, 0.983]], "O": [[1.808, 6.025, 10.665], [8.394, 5.457, 2.298], [8.312, 8.983, 2.245], [0.569, 6.643, 5.588], [8.184, 2.873, 7.119], [0.814, 7.761, 8.699], [6.013, 1.771, 5.028], [9.087, 5.226, 5.335], [7.698, 7.124, 10.832], [7.475, 4.186, 10.724], [9.38, 7.054, 7.779], [10.496, 10.726, 2.898], [8.783, 2.707, 4.446], [10.189, 1.137, 6.969], [10.855, 0.263, 0.579], [3.263, 9.686, 4.448], [9.978, 8.573, 10.576], [4.536, 2.155, 2.358], [1.971, 9.273, 0.267], [0.851, 10.345, 8.923], [5.101, 6.335, 6.344], [8.69, 1.467, 9.764], [5.406, 5.51, 9.82], [3.552, 0.637, 6.543], [8.817, 0.859, 1.548], [6.16, 9.562, 3.349], [5.617, 4.919, 4.07], [4.979, 8.907, 6.531], [4.851, 3.018, 10.493], [1.352, 6.683, 2.9], [0.609, 8.895, 4.115], [2.254, 9.068, 6.967], [5.681, 4.74, 1.452], [10.474, 4.386, 7.217], [7.688, 10.108, 10.618], [3.074, 2.574, 4.77], [1.712, 2.772, 7.158], [1.86, 5.309, 8.005], [3.175, 4.68, 2.623], [10.209, 3.062, 2.58], [0.07, 3.075, 4.907], [4.749, 7.178, 3.768], [9.793, 7.364, 3.709], [9.929, 5.738, 10.435], [6.324, 7.678, 8.312], [0.737, 3.494, 9.481], [7.427, 0.47, 7.367], [0.928, 0.465, 5.342], [3.956, 9.06, 1.804], [7.193, 6.971, 4.741], [3.751, 0.426, 0.193], [6.586, 1.381, 0.704], [3.74, 7.351, 8.472], [10.633, 9.696, 6.725], [0.826, 4.404, 1.367], [5.161, 2.553, 7.279], [2.29, 0.007, 2.401], [5.164, 8.143, 0.032], [1.568, 2.51, 2.611], [3.783, 6.726, 1.406], [8.314, 9.663, 4.432]], "Si": [[5.84, 4.308, 10.784], [0.515, 7.245, 4.113], [0.992, 3.974, 7.956], [0.94, 9.203, 7.805], [7.952, 0.762, 0.117], [2.925, 10.252, 1.105], [4.948, 7.543, 7.441], [5.715, 6.324, 4.856]], "Sr": [[6.876, 2.843, 2.928], [7.715, 9.057, 6.768], [3.441, 1.782, 8.768]]}}, "structure_relaxed_by_dft": {"cubic_cell_side_angstrom": 10.85, "positions_angstrom": {"Al": [[6.649, 1.961, 6.662], [4.396, 1.956, 5.764], [6.088, 7.038, 9.87], [10.082, 6.016, 6.53], [3.175, 2.941, 3.012], [9.299, 3.513, 5.964], [2.174, 5.792, 1.615], [8.475, 6.093, 3.86], [8.282, 8.673, 0.466], [0.513, 4.767, 10.558], [4.869, 1.646, 0.738], [1.532, 10.321, 3.818], [8.711, 1.425, 8.024], [9.991, 7.188, 9.35], [4.526, 8.898, 3.501], [3.517, 9.815, 6.145], [4.696, 5.538, 2.584], [2.275, 6.629, 8.986], [0.449, 9.78, 10.483], [8.322, 5.455, 0.535], [9.721, 9.172, 3.487], [1.49, 2.212, 5.49]], "B": [[9.943, 2.827, 3.889], [0.593, 3.278, 2.167], [10.77, 0.159, 6.332], [10.087, 0.375, 1.676], [7.444, 9.393, 3.351], [4.299, 7.889, 0.972]], "O": [[1.813, 6.005, 10.627], [8.362, 5.417, 2.276], [8.282, 8.935, 2.238], [0.58, 6.593, 5.578], [8.123, 2.895, 7.117], [0.8, 7.734, 8.672], [5.976, 1.778, 5.029], [9.045, 5.193, 5.307], [7.671, 7.079, 10.777], [7.452, 4.148, 10.628], [9.331, 7.04, 7.738], [10.49, 10.687, 2.905], [8.733, 2.655, 4.449], [10.135, 1.168, 6.94], [0.004, 0.278, 0.582], [3.226, 9.656, 4.408], [9.932, 8.547, 10.535], [4.513, 2.126, 2.346], [1.968, 9.194, 0.257], [0.862, 10.317, 8.877], [5.079, 6.289, 6.321], [8.682, 1.464, 9.738], [5.37, 5.484, 9.752], [3.515, 0.63, 6.515], [8.795, 0.831, 1.548], [6.126, 9.518, 3.337], [5.613, 4.883, 4.044], [4.952, 8.867, 6.466], [4.816, 2.989, 10.432], [1.366, 6.673, 2.884], [0.607, 8.858, 4.124], [2.218, 9.01, 6.903], [5.674, 4.708, 1.425], [10.421, 4.359, 7.197], [7.646, 10.054, 10.562], [3.059, 2.582, 4.754], [1.707, 2.755, 7.129], [1.845, 5.299, 7.98], [3.169, 4.652, 2.607], [10.142, 3.026, 2.56], [0.066, 3.073, 4.882], [4.725, 7.137, 3.748], [9.755, 7.325, 3.698], [9.885, 5.71, 10.381], [6.309, 7.658, 8.261], [0.754, 3.461, 9.458], [7.377, 0.49, 7.363], [0.911, 0.474, 5.319], [3.949, 9.02, 1.795], [7.169, 6.954, 4.711], [3.74, 0.405, 0.17], [6.563, 1.376, 0.707], [3.726, 7.35, 8.44], [10.551, 9.667, 6.707], [0.816, 4.394, 1.375], [5.103, 2.558, 7.28], [2.279, 0.015, 2.37], [5.175, 8.119, 0.027], [1.555, 2.488, 2.599], [3.786, 6.69, 1.387], [8.287, 9.646, 4.418]], "Si": [[5.816, 4.274, 10.704], [0.527, 7.21, 4.108], [0.992, 3.955, 7.931], [0.922, 9.161, 7.762], [7.923, 0.751, 0.119], [2.916, 10.189, 1.091], [4.929, 7.515, 7.398], [5.696, 6.291, 4.833]], "Sr": [[6.85, 2.811, 2.922], [7.695, 9.043, 6.744], [3.384, 1.735, 8.748]]}}, "run_times": ["melt and quench on the learned potential PET-MAD-S 1.6 (with VASP's single points, to correct its pressure), 6 runs (97 to 103 atoms): 5,912 to 9,178 s each on 4 vCPUs (AMD EPYC).", "r²SCAN+rVV10 relaxation in VASP, 6 runs (97 to 103 atoms): 288 to 457 s each on 16 vCPUs (AMD EPYC).", "r²SCAN response to a field in VASP, 4 runs (97 to 103 atoms): 968 to 1,192 s each on 16 vCPUs (AMD EPYC).", "r²SCAN+rVV10 force constants in VASP, 4 runs (97 to 103 atoms): 389 to 598 s each on 16 vCPUs (AMD EPYC, Intel Xeon).", "r²SCAN+rVV10 elastic constants in VASP, 6 runs (97 to 103 atoms): 592 to 907 s each on 16 vCPUs (AMD EPYC, Intel Xeon).", "HSE06 levels in VASP, 4 runs (97 to 103 atoms): 109 to 136 s each on 16 vCPUs (AMD EPYC).", "r²SCAN optical spectrum in VASP, 4 runs (97 to 103 atoms): 486 to 820 s each on 16 vCPUs (AMD EPYC)."]}